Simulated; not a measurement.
{"material": "amorphous Hf₂Si₂O₅N₂", "defect": "As in place of Si", "method": "These results are calculated by density functional theory, in the hybrid HSE06 unless a key names another functional. The film is modelled by 6 periodic cells, with no surface, which were chosen from 12 for a low energy, a wide gap and few dangling bonds. First the learned potential PET-MAD-S 1.6 quenched them from the melt at about 70 K/ps, with springs to keep hot anions from pairing. r²SCAN then aged each by keeping whichever of over 100 local disturbances lowered it, and r²SCAN+rVV10 relaxed it to zero stress. Plain r²SCAN then relaxed its atoms once more. Each site is a random Si atom of a cell. The film only relaxes about the defect, and isn't melted or annealed with it, so an impurity that was there during growth may be bonded otherwise. Our plane-wave PAW DFT code relaxed each charge at fixed volume and spin, first in r²SCAN (500 eV) from distorted starts and from the neighbouring charges' structures, and then in HSE06 (450 eV) from the best of those, at Γ. Spin–orbit coupling and zero-point motion are left out. Charged cells have Kumagai and Oba's correction, and vertical levels that of Gake et al., both in our own code, with the film's dielectric constants from perturbation theory in r²SCAN, at Γ in one to three of its cells.", "known_error": "In our tests, mostly on vacancies, H and main-group guests in oxides and nitrides, a site's thermodynamic level in HSE06 moved by 0.05 eV in VASP at the same structures (root mean square), by 0.2 in a cell four times as large, and by 0.2 with 60% more starts, which moved a mean of six sites by 0.1. Most hardly moved, and a few by 1 eV or more. Those starts moved HSE06's vertical levels by 0.4 eV, and formation energies in both HSE06 and r²SCAN by 0.2, apart from two sites in Si₃N₄. Where we compared them, HSE06's gaps of such cells lay from about 1.5 eV under measured ones (SiO₂ and AlN) to about 1 over (Nb₂O₅), so whether a level near an edge is in a real film's gap isn't settled.", "check_against_measurements": "We found no measured level of an identified defect in an amorphous nitride. In HSE06, eleven vertical levels in amorphous oxides were 0.9 eV from measured absorption, photoemission and detrapping energies (root mean square), which misses our bar of 0.6, though an absorption also has the attraction that these leave out. The error in a change was 1.2 eV, against 2.1 for predicting none. HSE06's thermodynamic levels in two silicate glasses failed against redox potentials in melts: under 80% of pairs were in order, and changes were worse than predicting none. A melt compensates each charge and these cells don't, and the errors follow the defect's charge, by about 1 eV for each unit.", "definitions": "A level is the Fermi level at which two relaxed charges are equal in energy, whatever barrier lies between them. A vertical level keeps the atoms of its first charge, and has no attraction between electron and hole. Each method's edges are its own highest filled and lowest empty levels of the same cell with nothing added. They can be tail states, and they and the film's own traps can lie on the miscoordinated atoms that a fast quench leaves. U is the level at which a charge gains an electron less that at which it loses one. It is given only at sites where every carrier is on or beside the defect, and the spin on the As changes in both steps with no bond between anions made or broken, so its mean needn't be the difference of the mean levels. A carrier counts as spread if under about half of it lies in a sphere of 15 atoms' volume. So small a cell can't hold a shallow, hydrogen-like state. A state with no unpaired electron is spin-restricted. Each method has its own state of each charge, which is the lowest that it found, except that one with a spread carrier has to be 0.7 eV lower to count, and one with a carrier trapped elsewhere 0.5 eV. Charges that weren't tried can be lower, as the film itself can trap further carriers. A bond is any contact within 0.45 Å of the covalent radii's sum that no third atom bridges at over 80°. Formation energies have the Fermi level at the method's own valence edge, and exchange atoms with black As and Si. They leave out what the glass itself gained, where undoing the defect shows a gain. If the As held all the change, its formal valence would be the charge plus 4. An atom's spin or share is that in its Voronoi cell.", "charges_tried": ["+1", "0", "−1"], "site": "6 of 6", "place_angstrom": [2.03, 2.91, 6.14], "bonds_of_the_Si_that_was_there_in_r2scan": "O at 1.65, O at 1.68, N at 1.69, N at 1.69 Å", "the_host_cells_atoms_by_number_of_bonds_in_r2scan": {"Hf": {"5": 5, "6": 11, "7": 4}, "N": {"3": 12, "4": 8}, "O": {"2": 18, "3": 31, "4": 1}, "Si": {"4": 18, "5": 2}}, "structure_before_relaxing_made_from_the_r2scan_host": {"lattice_angstrom": [[11.024, -0.077, -0.093], [-0.079, 11.324, 0.432], [-0.09, 0.417, 10.899]], "positions_angstrom": {"Hf1": [6.09, 1.53, 8.98], "Hf2": [8.43, 10.49, 3.09], "Hf3": [1.58, 3.59, 2.9], "Hf4": [5.06, 10.51, 1.46], "Hf5": [4.3, 9.34, 9.01], "Hf6": [10.62, 0.95, 1.78], "Hf7": [9.83, 2.17, 5.11], "Hf8": [8.04, 10.81, 10.85], "Hf9": [10.64, 4.67, 10.72], "Hf10": [9.04, 4.27, 2.69], "Hf11": [8.97, 3.08, 8.25], "Hf12": [4.2, 6.08, 1.06], "Hf13": [1.22, 7.35, 8.74], "Hf14": [5.39, 2.86, 1.69], "Hf15": [4.66, 0.62, 5.71], "Hf16": [7.58, 7.58, 1.77], "Hf17": [5.88, 6.02, 4.32], "Hf18": [6.83, 9.03, 6.54], "Hf19": [0.62, 0.16, 7.28], "Hf20": [3.32, 4.26, 9.53], "N21": [4.47, 4.18, 0.36], "N22": [9.35, 8.42, 0.52], "N23": [6.38, 4.64, 5.89], "N24": [2.34, 3.89, 4.8], "N25": [6.11, 8.58, 8.34], "N26": [2.77, 8.55, 7.94], "N27": [10.35, 4.59, 8.78], "N28": [3.22, 1.87, 6.71], "N29": [10.28, 10.21, 2.36], "N30": [0.1, 7.03, 10.56], "N31": [4.55, 11.36, 8.29], "N32": [3.53, 11.46, 4.35], "N33": [8.59, 0.63, 0.89], "N34": [2.95, 11.33, 1.57], "N35": [6.99, 7.4, 5.27], "N36": [7.08, 9.57, 1.71], "N37": [0.62, 6.29, 7.1], "N38": [1.99, 0.59, 9.16], "N39": [8.11, 6.02, 3.23], "N40": [8.09, 1.12, 8.86], "O41": [8.86, 3.36, 10.31], "O42": [8.59, 8.53, 3.56], "O43": [5.82, 3.94, 3.45], "O44": [9.76, 11.42, 6.86], "O45": [5.31, 10.02, 5.45], "O46": [4.89, 7.45, 10.23], "O47": [0.99, 9.53, 0.45], "O48": [0.25, 1.16, 10.98], "O49": [2.34, 5.95, 9.48], "O50": [0.98, 5.07, 1.56], "O51": [7.14, -0.26, 6.49], "O52": [7.63, 3.17, 1.69], "O53": [4.08, 6.22, 5.09], "O54": [8.42, 1.95, 6.56], "O55": [4.57, 9.25, 2.95], "O56": [1.57, 3.82, 7.44], "O57": [10.68, 3.61, 3.78], "O58": [8.69, 10.21, 8.87], "O59": [9.91, 6.76, 5.06], "O60": [10.83, 1.75, 8.39], "O61": [9.41, 0.84, 3.57], "O62": [9.27, 7.57, 8.9], "O63": [6.63, 5.94, 8.47], "O64": [1.45, 6.4, 4.51], "O65": [0.75, 8.58, 5.9], "O66": [3.11, 8.83, 5.13], "O67": [4.48, 4.62, 7.97], "O68": [5.93, 1.95, 5.16], "O69": [1.47, 3.31, 10.19], "O70": [11.08, 9.4, 8.26], "O71": [7.42, 7.37, 10.6], "O72": [0.76, 1.85, 5.85], "O73": [6.83, 3.38, 8.17], "O74": [10.47, 2.99, 1.45], "O75": [3.44, 2.48, 2.37], "O76": [6.36, 2.54, 10.73], "O77": [8.83, 8.86, 6.69], "O78": [1.34, 1.47, 2.88], "O79": [6.04, 11.15, 10.55], "O80": [9.16, 5.91, 11.56], "O81": [8.17, 3.26, 4.29], "O82": [3.55, 10.05, 10.79], "O83": [10.08, 3.82, 6.45], "O84": [5.72, 6.71, 2.21], "O85": [4.07, 2.23, 9.29], "O86": [0.35, 7.68, 2.18], "O87": [5.6, 0.86, 1.91], "O88": [3.16, 5.25, 2.84], "O89": [2.58, 7.16, 0.89], "O90": [2.0, 10.73, 6.64], "Si91": [8.4, 0.37, 7.3], "Si92": [9.38, 7.33, 10.55], "Si93": [3.4, 1.16, 8.24], "Si94": [4.08, 9.84, 4.34], "Si95": [0.16, 4.71, 7.44], "Si96": [0.42, 7.02, 5.6], "Si97": [2.19, 9.13, 6.43], "Si98": [6.04, 4.7, 7.55], "Si99": [2.28, 10.51, 0.27], "Si100": [2.82, 5.51, 4.44], "Si101": [0.88, 1.87, 9.71], "Si102": [1.08, 6.67, 1.13], "Si103": [9.5, 8.98, 8.13], "Si104": [6.31, 7.25, 9.37], "Si105": [10.78, 8.97, 1.37], "Si106": [2.92, 0.9, 2.57], "Si107": [7.98, 2.14, 0.44], "Si108": [8.48, 7.16, 4.46], "Si109": [6.6, 3.36, 4.82], "As110": [2.03, 2.91, 6.14]}}, "gap_in_hse06_ev": 4.27, "gap_in_r2scan_ev": 3.34, "levels": [{"charges": "+1/0", "above_valence_edge_in_hse06_ev": 3.59, "below_conduction_edge_in_hse06_ev": 0.68, "above_valence_edge_in_r2scan_ev": 2.76}, {"charges": "0/−1", "above_valence_edge_in_hse06_ev": 1.48, "below_conduction_edge_in_hse06_ev": 2.8, "above_valence_edge_in_r2scan_ev": 0.88}, {"charges": "+1/−1", "above_valence_edge_in_hse06_ev": 2.53, "below_conduction_edge_in_hse06_ev": 1.74, "above_valence_edge_in_r2scan_ev": 1.82}], "vertical_levels": [{"from_charge": "0", "to_charge": "+1", "above_valence_edge_in_hse06_ev": 0.04, "below_conduction_edge_in_hse06_ev": 4.24}, {"from_charge": "0", "to_charge": "−1", "above_valence_edge_in_hse06_ev": 2.83, "below_conduction_edge_in_hse06_ev": 1.44}, {"from_charge": "−1", "to_charge": "0", "above_valence_edge_in_hse06_ev": 0.4, "below_conduction_edge_in_hse06_ev": 3.88}], "u_by_charge_in_hse06_ev": {"0": -2.11}, "states_in_hse06": [{"charge": "+1", "unpaired_electrons": 0, "lowest_of_the_charges_tried_at_fermi_levels": "below 2.53 eV", "formation_energy_in_r2scan_ev": 3.29, "correction_included_in_hse06_ev": 0.22, "bonds_of_the_added_As": "N at 1.71, N at 1.72, O at 1.72, O at 1.73 Å", "unpaired_electrons_tried_in_either_method": [0], "starts": {"HSE06": 1, "r²SCAN": 8}, "largest_force_ev_per_angstrom": 0.025, "relaxed_positions_of_atoms_that_moved_over_0.15_angstrom": {"Hf15": [4.85, 0.56, 5.71]}}, {"charge": "0", "unpaired_electrons": 1, "carriers": "on or beside the defect", "formation_energy_in_r2scan_ev": 6.05, "bonds_of_the_added_As": "N at 1.76, O at 1.76, N at 1.79 Å", "atoms_with_most_spin": [{"atom": "As110", "spin": 0.39}, {"atom": "N24", "spin": 0.18, "from_the_added_atom_angstrom": 1.8, "bonds": "Si at 1.76, As at 1.76, Hf at 2.12 Å"}, {"atom": "O67", "spin": 0.15, "from_the_added_atom_angstrom": 2.4, "bonds": "Si at 1.64, Hf at 2.06 Å"}, {"atom": "N28", "spin": 0.12, "from_the_added_atom_angstrom": 1.8, "bonds": "Si at 1.75, As at 1.79, Hf at 2.22, Hf at 2.55 Å"}], "other_minima": [{"uncorrected_energy_over_this_in_hse06_ev": 0.28, "unpaired_electrons": 1}], "unpaired_electrons_tried_in_either_method": [1], "starts": {"HSE06": 3, "r²SCAN": 13}, "largest_force_ev_per_angstrom": 0.025, "relaxed_positions_of_atoms_that_moved_over_0.15_angstrom": {"Hf7": [9.84, 2.32, 4.96], "Hf19": [0.83, 0.56, 6.95], "N24": [2.29, 4.11, 4.87], "N28": [3.03, 1.82, 6.77], "O44": [10.0, 11.06, 7.2], "O48": [0.12, 1.13, 10.86], "O49": [2.41, 5.93, 9.66], "O51": [7.35, -0.34, 6.5], "O54": [8.74, 1.77, 6.56], "O56": [1.77, 3.95, 7.62], "O57": [10.64, 3.81, 3.71], "O58": [8.7, 10.06, 9.0], "O60": [11.01, 1.87, 8.28], "O62": [9.0, 7.41, 9.07], "O64": [1.42, 6.58, 4.44], "O68": [5.82, 1.98, 5.28], "O70": [11.06, 8.85, 8.47], "O71": [7.2, 7.31, 10.78], "O72": [0.59, 1.68, 5.44], "O77": [8.8, 8.66, 6.83], "O90": [2.23, 10.72, 6.68], "Si91": [8.62, 0.21, 7.37], "Si100": [2.78, 5.71, 4.35], "Si103": [9.47, 8.78, 8.28], "As110": [2.98, 3.57, 6.4]}}, {"charge": "−1", "unpaired_electrons": 0, "carriers": "on or beside the defect", "lowest_of_the_charges_tried_at_fermi_levels": "above 2.53 eV", "formation_energy_in_r2scan_ev": 6.93, "correction_included_in_hse06_ev": -0.01, "bonds_of_the_added_As": "N at 1.82, O at 1.84, N at 1.88 Å", "unpaired_electrons_tried_in_either_method": [0, 2], "starts": {"HSE06": 1, "r²SCAN": 30}, "largest_force_ev_per_angstrom": 0.019, "relaxed_positions_of_atoms_that_moved_over_0.15_angstrom": {"Hf7": [9.82, 2.33, 4.94], "Hf10": [8.95, 4.36, 2.6], "Hf11": [9.14, 3.01, 8.2], "Hf15": [4.44, 0.59, 5.7], "Hf19": [0.88, 0.59, 6.87], "N24": [2.21, 4.07, 4.82], "N27": [10.51, 4.55, 8.75], "N28": [2.94, 1.77, 6.75], "O44": [10.04, 11.05, 7.23], "O48": [0.09, 1.13, 10.83], "O49": [2.4, 5.93, 9.72], "O51": [7.39, -0.34, 6.49], "O54": [8.76, 1.77, 6.56], "O56": [1.86, 3.97, 7.62], "O57": [10.58, 3.82, 3.69], "O58": [8.72, 10.05, 9.0], "O60": [11.05, 1.86, 8.25], "O62": [9.01, 7.42, 9.07], "O64": [1.41, 6.57, 4.42], "O67": [4.64, 4.65, 8.2], "O68": [5.78, 1.98, 5.32], "O70": [11.08, 8.83, 8.46], "O71": [7.23, 7.34, 10.78], "O72": [0.56, 1.61, 5.32], "O73": [7.0, 3.36, 8.08], "O77": [8.8, 8.66, 6.83], "O78": [1.33, 1.49, 2.72], "O83": [10.27, 3.79, 6.41], "O90": [2.24, 10.67, 6.66], "Si91": [8.65, 0.2, 7.37], "Si95": [0.34, 4.68, 7.41], "Si100": [2.74, 5.65, 4.33], "Si103": [9.49, 8.78, 8.27], "As110": [3.11, 3.59, 6.33]}}]}